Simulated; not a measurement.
{"formula": "C9H11Cd2NO13", "space_group": "P-1", "property": "Bader charges", "method": {"name": "r²SCAN+rVV10, with Bader's analysis of the density", "program": "our DFT code", "known_error": "In our tests on over 100 crystals, our DFT code's and VASP's mean charges of an element differed by 0.01 e in the median, and by about 0.3 e at most, in perchlorates, where our DFT code's match a calculation with all the electrons."}, "notes": ["Sites are numbered by element in the order of the structure's list, and are given only where an element's atoms differ by 0.05 e or more.", "A Bader charge is not an oxidation state: in a salt it's usually smaller, and in an alloy it also counts how the atoms share the space.", "Our own script averages the atoms' charges, and gives any maximum of the density on a bond between two like atoms of a non-metal or metalloid to those atoms.", "The remaining notes are on the crystal's structure and ground state.", "The gap in r²SCAN+rVV10 is typically 20 to 30% too narrow, by our tests."], "structure": {"cell": {"a": 8.226, "b": 8.444, "c": 11.397, "alpha": 89.91, "beta": 69.97, "gamma": 67.08}, "sites": [["N", "2i", 0.238, 0.4476, 0.0107], ["H", "2i", 0.0182, 0.2031, 0.5582], ["H", "2i", 0.0043, 0.2875, 0.4311], ["H", "2i", 0.0321, 0.0349, 0.7181], ["H", "2i", 0.1643, 0.1334, 0.682], ["H", "2i", 0.2143, 0.8496, 0.8477], ["H", "2i", 0.2107, 0.3183, 0.5037], ["H", "2i", 0.2838, 0.9035, 0.5177], ["H", "2i", 0.3846, 0.8926, 0.3705], ["H", "2i", 0.4109, 0.2546, 0.5181], ["H", "2i", 0.4097, 0.1403, 0.3154], ["H", "2i", 0.4575, 0.0095, 0.8007], ["Cd", "2i", 0.2666, 0.1987, 0.1115], ["Cd", "2i", 0.353, 0.5576, 0.4034], ["C", "2i", 0.1838, 0.6125, 0.7129], ["C", "2i", 0.2075, 0.5976, 0.8376], ["C", "2i", 0.2124, 0.2937, 0.8444], ["C", "2i", 0.2156, 0.4539, 0.9005], ["C", "2i", 0.2221, 0.7353, 0.8931], ["C", "2i", 0.2455, 0.7268, 0.0083], ["C", "2i", 0.2565, 0.5773, 0.063], ["C", "2i", 0.2599, 0.8784, 0.0643], ["C", "2i", 0.3019, 0.5493, 0.1795], ["O", "2i", 0.0219, 0.6882, 0.4781], ["O", "2i", 0.0199, 0.6735, 0.7115], ["O", "2i", 0.113, 0.9961, 0.1429], ["O", "2i", 0.1239, 0.0556, 0.6446], ["O", "2i", 0.2023, 0.2952, 0.7372], ["O", "2i", 0.2268, 0.1694, 0.9075], ["O", "2i", 0.312, 0.4119, 0.225], ["O", "2i", 0.345, 0.2932, 0.4589], ["O", "2i", 0.333, 0.6661, 0.2249], ["O", "2i", 0.3338, 0.5765, 0.6156], ["O", "2i", 0.3792, 0.8229, 0.4395], ["O", "2i", 0.4107, 0.0524, 0.2588], ["O", "2i", 0.4148, 0.8925, 0.0201]], "relaxed_in": "r²SCAN+rVV10", "starting_structure": "a measured one from the Crystallography Open Database"}, "values": {"mean_charges_e": {"N": -1.32, "H": 0.59, "Cd": 1.42, "C": 0.91, "O": -1.25}, "charges_of_unlike_sites_e": {"H1": 0.64, "H2": 0.64, "H3": 0.64, "H4": 0.64, "H5": 0.12, "H6": 0.63, "H7": 0.65, "H8": 0.63, "H9": 0.64, "H10": 0.63, "H11": 0.63, "C1": 1.77, "C2": -0.03, "C3": 1.77, "C4": 0.59, "C5": 0.02, "C6": 0.0, "C7": 0.58, "C8": 1.8, "C9": 1.73, "O1": -1.26, "O2": -1.24, "O3": -1.25, "O4": -1.28, "O5": -1.26, "O6": -1.26, "O7": -1.25, "O8": -1.24, "O9": -1.23, "O10": -1.25, "O11": -1.26, "O12": -1.23, "O13": -1.26}, "mean_basin_volumes_Å3": {"N": 12.3, "H": 2.2, "Cd": 14.1, "C": 6.8, "O": 16.1}}, "ground_state": {"method": "r²SCAN+rVV10", "program": "our DFT code", "energy_above_hull_meV_per_atom": 102, "magnetic_order": "none"}, "run_times": {"this_property": ["Our DFT code, r²SCAN+rVV10 single point with Bader charges (72 atoms, 60 k-points): 62 s on 16 vCPUs (AMD EPYC)."]}}